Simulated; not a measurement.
{"material": "amorphous Zr₅₀Bi₄₀Ti₁₀ oxide", "nominal_atomic_percent": {"Bi": 14.29, "O": 64.29, "Ti": 3.57, "Zr": 17.86}, "how_its_cells_were_made": "The learned potential PET-MAD-S 1.6 cooled 6 melts of about 98 atoms (starting temperature 3900 to 4100 K) at 85 to 260 K/ps, with its pressure corrected to DFT's, to 45% of their starting temperature, and then to 300 K in a few ps. VASP, in r²SCAN+rVV10 without spin, then relaxed each glass's atoms and volume at 0 K. Springs kept the hot anions from pairing. So fast a quench leaves more disorder than a real glass has, and the composition may really crystallise or unmix.", "cell": "Number 2 of 6. One cell's values scatter about the glass's.", "atoms_in_the_cell": {"Bi": 14, "O": 63, "Ti": 3, "Zr": 18}, "structure": {"method": "A learned potential's quench, last relaxed in r²SCAN+rVV10 by our DFT code.", "cubic_cell_side_angstrom": 11.158, "positions_angstrom": {"Bi": [[1.39, 2.2, 3.87], [5.83, 9.43, 6.85], [7.06, 9.64, 10.18], [1.4, 5.98, 2.96], [8.83, 1.05, 0.95], [3.29, 1.35, 6.76], [4.02, 6.47, 7.73], [6.21, 9.15, 2.71], [7.75, 6.47, 8.72], [6.9, 3.25, 10.31], [0.14, 2.62, 8.92], [9.57, 4.95, 5.68], [10.56, 4.14, 0.56], [2.01, 6.49, 10.77]], "O": [[10.16, 8.29, 6.7], [3.25, 8.5, 10.77], [1.15, 8.7, 1.41], [5.74, 2.81, 3.17], [1.5, 4.39, 10.34], [7.33, 10.41, 4.51], [2.98, 4.47, 7.9], [3.95, 8.74, 7.56], [0.22, 8.75, 9.54], [4.93, 2.49, 5.71], [2.36, 0.52, 4.97], [10.46, 0.35, 3.9], [2.26, 4.56, 4.32], [4.75, 10.9, 5.63], [3.92, 5.71, 10.45], [11.09, 4.65, 7.28], [6.0, 5.39, 3.12], [10.45, 0.76, 8.22], [3.17, 2.23, 0.13], [8.84, 5.4, 3.42], [3.3, 2.54, 2.97], [8.83, 9.87, 9.07], [6.6, 5.51, 7.2], [1.27, 9.55, 7.2], [4.69, 5.34, 5.45], [9.95, 2.8, 5.21], [9.2, 10.78, 6.34], [0.62, 4.19, 2.21], [2.08, 10.93, 2.51], [6.5, 5.52, 10.06], [6.32, 7.42, 1.27], [9.14, 3.03, 1.75], [4.94, 0.24, 3.09], [1.76, 2.73, 6.01], [2.19, 7.09, 8.79], [1.88, 8.94, 4.33], [10.78, 2.14, 11.01], [8.06, 8.04, 3.29], [7.97, 1.7, 3.63], [3.63, 5.47, 2.12], [6.47, 8.11, 8.84], [4.04, 11.08, 0.49], [2.38, 6.74, 6.27], [8.21, 1.14, 10.04], [10.35, 6.81, 1.25], [5.26, 3.1, 8.78], [0.23, 6.03, 5.0], [3.88, 9.0, 2.36], [6.53, 10.92, 8.29], [7.41, 1.53, 6.18], [3.59, 10.93, 8.85], [7.77, 7.48, 5.94], [8.53, 8.09, 11.15], [1.64, 10.6, 10.57], [2.2, 2.03, 8.98], [10.57, 8.64, 4.21], [10.11, 10.08, 1.44], [7.47, 4.97, 1.2], [5.43, 8.1, 4.42], [5.09, 3.65, 0.41], [6.6, 1.52, 0.92], [7.24, 4.16, 5.1], [7.99, 3.01, 8.11]], "Ti": [[9.18, 1.19, 4.93], [2.84, 9.63, 1.02], [2.88, 0.66, 10.25]], "Zr": [[4.67, 1.71, 1.52], [0.84, 8.01, 5.76], [2.43, 9.21, 8.93], [6.42, 3.45, 6.89], [10.5, 9.84, 7.96], [0.33, 9.95, 2.95], [6.12, 1.12, 4.53], [8.77, 8.99, 5.1], [6.39, 6.29, 4.96], [3.43, 10.22, 4.06], [4.26, 4.27, 3.71], [1.66, 4.76, 6.37], [10.51, 8.59, 0.2], [5.39, 5.69, 0.89], [7.63, 3.79, 2.99], [3.46, 3.7, 9.9], [8.26, 0.85, 8.05], [8.36, 6.74, 1.78]]}}, "density": {"method": "The volume that VASP's r²SCAN+rVV10 gave after the learned potential's quench.", "known_error": "It was 4% from the measured density (root mean square) in 45 oxide glasses and dense films.", "g_per_cm3": 6.84}, "thermal_conductivity": {"method": "Calculated by the harmonic theory of Allen and Feldman, in r²SCAN+rVV10 without spin, by our plane-wave PAW DFT code. That relaxed the cell's atoms again at its volume, to 0.003 eV/Å, and found its force constants by perturbation theory, at 500 eV and Γ. They were interpolated to 4×4×4 wavevectors, with the long-ranged forces of the Born charges. A mode's diffusivity sums its couplings to the others by the heat flux, and we gave that sum's delta function a Gaussian's standard deviation of 1 meV, which is four spacings of the lower half of the modes. The modes have Bose–Einstein statistics, and the structure is frozen at every temperature. Anharmonicity, the long free paths of sound waves, any electrons' heat and a film's interfaces are left out.", "known_error": "It usually reads low, and it failed its check on films. For about 55 bulk oxide glasses at room temperature, it gave a median 0.8 of the measured value, and 0.65 to 1.1 for eight in ten. About a quarter of those were measured as diffusivities, which we multiplied by our own heat capacities. For 19 oxide and nitride films the median was 0.8 too, but that range was 0.5 to 1.6, and it predicted the changes between one laboratory's films no better than assuming none. In–Zn and In–Ga–Zn oxides read 0.45 to 0.75, and no oxide of Hf or Zr could be checked. Other temperatures are nearly unchecked, and the cold values can be much lower still, as Si₃N₄'s was at 100 K.", "cautions": ["Some of these results are doubtful; see the notes after them."], "at_300_k_w_per_m_k": 0.737, "along_x_y_and_z_at_300_k_w_per_m_k": [0.715, 0.775, 0.721], "by_temperature_w_per_m_k": {"100 K": 0.35, "150 K": 0.499, "200 K": 0.608, "250 K": 0.684, "300 K": 0.737, "400 K": 0.801, "500 K": 0.836, "600 K": 0.856}, "notes_on_the_results": {"cautions": ["In this cell, some interpolated modes away from Γ are imaginary, and are left out."]}}, "dielectric_response": {"method": "Perturbation theory in r²SCAN+rVV10 by our DFT code, on a shifted 2×2×2 mesh, with the ions' part from the harmonic modes at Γ. One soft mode can dominate that part in a cell.", "known_error": "These weren't themselves checked against measurements. In 356 oxide cells both constants were a median 2% above those of a method in VASP, whose static constant erred by about 25% against measured oxides. That one was 1.6 to 1.8 times too high for five of nine films with much La or Zr, and only 0.4 to 0.6 of the four highest measured constants, those of Nb₂O₅, SrTa₂O₆, LaLuO₃ and a bismuth borate.", "electronic_dielectric_constant": 5.08, "static_dielectric_constant": 33.7, "mean_born_charges_e": {"Bi": 4.19, "O": -2.63, "Ti": 4.62, "Zr": 5.19}}, "notes_on_the_results": {"remarks": ["1 of the 6 melts showed Bragg peaks at first, and ended amorphous only when cooled again, faster."]}, "run_times": ["r²SCAN+rVV10 relaxation, perturbation theory with a field and Allen–Feldman sums in our DFT code (98 atoms): 575 s on 16 vCPUs (AMD EPYC)."]}